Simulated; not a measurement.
{"formula": "ScTi2Al", "space_group": "Cmcm", "property": "relaxed structure and formation energy", "method": {"name": "r²SCAN", "program": "dft", "known_error": "On alloys and other crystals with few anions or none in our tests, it missed measured formation enthalpies by 0.05 eV per atom and volumes by 1.5% on average. Its competing phases and elements may have used any of our builds. Put on one zero, their energies agreed within 0.13 meV per atom in nine of ten, but about one magnetic run in fifty ended in another state."}, "notes": ["A learned potential took the relaxation's first steps, and DFT finished it. No distortion of lower symmetry was looked for, except any that an order of spins or orbitals brings, so the crystal may be unstable against one.", "The hull is built from a list of measured and predicted phases of these elements, in the same method. Most of those were relaxed by a learned potential and then loosely by DFT, which in a few left the potential's cell as it was.", "In our tests the cohesive energies of 22 transition metals missed by 0.4 eV per atom on average, and a compound carries its elements' errors in proportion.", "The states at the Fermi level are averaged over about 0.1 eV.", "A label such as Ti1 counts that element's sites, in the structure's order.", "The formation energy is relative to hcp Sc (ferromagnetic in r²SCAN, unlike the real metal; the moments lower that metal by about 40 meV per Sc atom), ω-Ti (lower in r²SCAN than its usual form) and fcc Al.", "Our list of phases has no other structure of this formula, so none was compared."], "caution": "Some of these results are doubtful; see the notes after them.", "structure": {"cell": {"a": 3.24, "b": 20.705, "c": 4.536}, "sites": [["Sc", "4c", 0, 0.2011, 0.25], ["Ti", "4c", 0, 0.5707, 0.25], ["Ti", "4c", 0, 0.9561, 0.25], ["Al", "4c", 0, 0.345, 0.25]], "relaxed_in": "r²SCAN", "before_relaxation": {"source": "a calculated one from the Alexandria database", "space_group": "Cmcm", "cell": {"a": 3.127, "b": 20.994, "c": 4.559}, "sites": [["Sc", "4c", 0, 0.2032, 0.25], ["Ti", "4c", 0, 0.5749, 0.25], ["Ti", "4c", 0, 0.9585, 0.25], ["Al", "4c", 0, 0.3459, 0.25]]}}, "values": {"formation_energy_eV_per_atom": -0.22, "energy_above_hull_meV_per_atom": 76, "cohesive_energy_eV_per_atom": 4.47, "band_gap_eV": 0.0, "states_at_fermi_level_per_eV_per_atom": 0.76, "unenhanced_sommerfeld_coefficient_mJ_per_K2_per_mol_of_atoms": 1.8, "density_g_per_cm3": 3.66, "volume_Å3_per_atom": 19.02, "magnetic_order": "antiferromagnetic", "kind_of_order_is_decided_in_this_method": true, "net_moment_μB_per_formula_unit": 0.0, "dimensions_of_bonding": 3, "is_polar": false, "nearest_neighbours_Å": {"Ti–Al": 2.81, "Ti–Ti": 2.84, "Sc–Al": 2.95}, "neighbours": {"Sc": "5 Al (4 at 2.95 and 1 at 2.98 Å), 2 Ti at 3.15 Å and 6 Sc (2 at 3.24 and 4 at 3.44 Å)", "Ti1": "8 Ti (4 at 2.84, 2 at 2.87 and 2 at 3.24 Å), 2 Al at 2.86 Å and 2 Sc at 3.15 Å", "Ti2": "2 Al at 2.81 Å and 10 Ti at 2.84 to 3.24 Å [anticuboctahedron]", "Al": "4 Ti (2 at 2.81 and 2 at 2.86 Å), 5 Sc (4 at 2.95 and 1 at 2.98 Å) and 2 Al at 3.24 Å"}, "lowest_mixture_of_other_formulas": [{"formula": "Ti3Al", "space_group": "P6_3/mmc", "share_of_atoms": 0.667, "formation_energy_eV_per_atom": -0.296, "structure_is_from": "the Materials Project"}, {"formula": "Sc3Al", "space_group": "P6_3/mmc", "share_of_atoms": 0.333, "formation_energy_eV_per_atom": -0.295, "structure_is_from": "the Materials Project"}], "energy_above_that_mixture_meV_per_atom": 76}, "notes_on_the_results": {"notes": ["Only some starts reach its moments, and DFT often gives such a metal moments that the real one lacks, so this one's may not be real.", "In its magnetic order, a distortion strains the crystal by up to 0.2% and shifts atoms by up to 0.02 Å, which is averaged out in the structure that is given."]}, "run_times": {"relaxation_and_ground_state": ["The learned potential PET-MAD, first guess at the structure, which DFT may not use (8 atoms): 11 s on 4 vCPUs (Intel Xeon).", "r²SCAN single point, 20 runs (8 atoms): from 8 s (405 k-points, light settings) to 68 s (405 k-points, spin-polarised, light settings) on 4 vCPUs, summing to 12 min.", "r²SCAN single point, 13 runs: from 6 s (16 atoms, 200 k-points, light settings) to 63 s (32 atoms, 108 k-points, spin-polarised, light settings) on 16 vCPUs, summing to 5.2 min.", "r²SCAN relaxation, 5 runs (spin-polarised): from 19 s (16 atoms, 120 k-points, 6 steps) to 73 s (8 atoms, 336 k-points, 8 steps) on 16 vCPUs, summing to 2.8 min.", "r²SCAN single point with band energies (16 atoms, 320 k-points, bands at 234 k-points, spin-polarised): 68 s on 16 vCPUs (Intel Xeon).", "Together these used 3.2 vCPU-hours."]}}